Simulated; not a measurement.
{"formula": "Ba2HfS4", "space_group": "I4/mmm", "property": "Seebeck coefficient against doping and temperature", "of": {"carriers": "holes"}, "method": {"name": "Boltzmann equation at a constant relaxation time, on HSE06's bands with spin–orbit coupling, as our own script fitted them to its levels and r²SCAN's", "program": "The DFT code and BoltzTraP2 26.3.1"}, "notes": ["BoltzTraP2 interpolated the bands from 209 k-points that symmetry leaves distinct, and misses further points near the edges by about 2 meV.", "Each mass is that of one parabolic band with as many holes and the same conductivity or Seebeck coefficient.", "The values without an axis are for grains of all orientations side by side.", "While one sign of carrier conducts, the coefficient depends on how the relaxation time changes with energy, and not on its length. The second set of values has scattering in proportion to the density of states, which in doped crystals missed measurements by more, nearly always falling short, and sometimes had the wrong sign.", "Doping only moves the Fermi level in the static crystal's bands, which is crude at 10²¹ per cm³. Phonon drag and polarons are left out, and whether the crystal can be so doped or so heated isn't calculated.", "The remaining notes are on the crystal's structure and ground state.", "The gap in r²SCAN+rVV10 is typically 20 to 30% too narrow, by our tests."], "caution": "Some of these results are doubtful; see the notes after them.", "values": {"net_doping_per_cm3": [1e+18, 1e+19, 1e+20, 1e+21], "seebeck_coefficient_microvolt_per_K": {"300 K": [595, 398, 215, 100], "600 K": [724, 526, 332, 161], "900 K": [786, 588, 391, 203]}, "seebeck_coefficient_with_scattering_by_density_of_states_microvolt_per_K": {"300 K": [520, 324, 138, 12], "600 K": [626, 428, 234, 71], "900 K": [693, 503, 307, 130]}, "seebeck_coefficient_by_axis_microvolt_per_K": {"a": {"300 K": [596, 399, 215, 114], "600 K": [741, 543, 350, 183], "900 K": [806, 609, 413, 225]}, "c": {"300 K": [594, 397, 214, 90], "600 K": [712, 514, 320, 143], "900 K": [768, 569, 372, 182]}}, "conductivity_over_relaxation_time_1e18_per_ohm_m_s": {"300 K": [0.029, 0.29, 2.8, 22], "600 K": [0.021, 0.21, 2.1, 17], "900 K": [0.016, 0.16, 1.5, 14]}, "conductivity_over_relaxation_time_by_axis_1e18_per_ohm_m_s": {"a": {"300 K": [0.017, 0.17, 1.7, 13], "600 K": [0.013, 0.13, 1.3, 12], "900 K": [0.011, 0.11, 1.1, 10]}, "c": {"300 K": [0.051, 0.51, 4.9, 40], "600 K": [0.036, 0.36, 3.5, 28], "900 K": [0.025, 0.25, 2.4, 21]}}, "undoped_seebeck_coefficient_microvolt_per_K": {"900 K": -658}, "undoped_seebeck_coefficient_with_scattering_by_density_of_states_microvolt_per_K": {"900 K": -934}, "undoped_seebeck_coefficient_by_axis_microvolt_per_K": {"a": {"900 K": -811}, "c": {"900 K": 1187}}, "undoped_conductivity_over_relaxation_time_1e18_per_ohm_m_s": {"900 K": 0.00077}, "undoped_conductivity_over_relaxation_time_by_axis_1e18_per_ohm_m_s": {"a": {"900 K": 0.0011}, "c": {"900 K": 0.00018}}, "undoped_carriers_of_each_sign_per_cm3": {"900 K": 7100000000000000.0}, "fermi_level_below_the_valence_band_top_eV": {"300 K": [-0.11, -0.05, 0.02, 0.13], "600 K": [-0.3, -0.18, -0.06, 0.08], "900 K": [-0.52, -0.34, -0.16, 0.03]}, "conductivity_mass_in_electron_masses": {"300 K": [0.98, 0.99, 1.0, 1.3], "600 K": [1.3, 1.3, 1.4, 1.6], "900 K": [1.8, 1.8, 1.8, 2.1]}, "seebeck_mass_in_electron_masses": {"300 K": [2.2, 2.2, 2.3, 3.6], "600 K": [3.0, 3.0, 3.1, 3.4], "900 K": [3.2, 3.2, 3.2, 3.3]}, "highest_power_factor_over_relaxation_time_1e10_W_per_m_K2_s": {"300 K": 22, "600 K": 45, "900 K": 57}, "doping_at_that_power_factor_per_cm3": {"300 K": 1e+21, "600 K": 1e+21, "900 K": 1e+21}, "seebeck_coefficient_at_that_power_factor_microvolt_per_K": {"300 K": 100, "600 K": 161, "900 K": 203}, "gap_of_these_bands_eV": 1.62}, "structure": {"cell": {"a": 4.924, "c": 15.735}, "sites": [["Ba", "4e", 0, 0, 0.3579], ["Hf", "2a", 0, 0, 0], ["S", "4c", 0, 0.5, 0], ["S", "4e", 0, 0, 0.1626]], "relaxed_in": "r²SCAN+rVV10", "starting_structure": "a calculated one from the Materials Project"}, "ground_state": {"method": "r²SCAN+rVV10", "program": "dft", "energy_above_hull_meV_per_atom": 1, "magnetic_order": "none"}, "notes_on_the_results": {"notes": ["The bands are r²SCAN's, corrected by a fit to HSE06's own levels at 49 k-points. Near the edges the fit misses a point that is left out of it by about 3 meV, on average.", "The bands have a gap of 1.62 eV, against a gap of 1.15 eV in r²SCAN with spin–orbit coupling.", "Within 0.3 eV of their top, the valence bands have maxima at the zone-boundary point k = (0.5, 0.5, 0) (2 valleys), at Γ (one valley, 0.07 eV lower), at Γ (one valley, 0.10 eV lower), at the zone-boundary point k = (0.5, 0.5, 0) (2 valleys, 0.15 eV lower) and further off at other points. Here k is in the reciprocal axes of the conventional cell. Valleys with a barrier of under 15 meV between them count as one.", "The undoped values hang on the gap, and the coefficient above all on the assumption that electrons and holes have the same relaxation time. At 900 K they hold only for a perfect crystal, since a real one's defects can outnumber so few carriers. At 900 K the coefficient can be tens of μV/K off, since the sums count no state over 18 kT from the Fermi level. At 300 and 600 K the gap is too wide for the sums to give them.", "The highest power factor is sought among the dopings of 10¹⁷ to 10²¹ per cm³ that give the coefficient the carriers' own sign, and leave the Fermi level within 0.5 eV of the gap. At 300, 600 and 900 K it is still rising at one of those limits."], "on_the_method": {"known_error": "In our only tests with gaps over 1 eV in r²SCAN, on three oxides and TiCoSb, whose gaps reach 2.2 eV, it fell short of all 14 measured coefficients, typically by a third."}}, "run_times": {"this_property": ["r²SCAN single point, 2 runs (7 atoms): 8 s (243 k-points) and 9 s (75 k-points) on 4 vCPUs (AMD EPYC).", "r²SCAN single point with band energies, 4 runs (7 atoms, 75 k-points): from 7 s (bands at 11 k-points) to 13 s (bands at 39 k-points) on 4 vCPUs (AMD EPYC), summing to 35 s.", "r²SCAN+SOC single point with band energies, 3 runs (7 atoms, 75 k-points): from 9 s (bands at 30 k-points) to 21 s (bands at 130 k-points) on 16 vCPUs (AMD EPYC), summing to 45 s.", "r²SCAN+SOC single point with band energies (7 atoms, 75 k-points, bands at 8 k-points): 13 s on 4 vCPUs (AMD EPYC).", "Gaussian-process model of a hybrid's correction to the bands, 3 runs: 1 to 2 s each on 4 vCPUs, summing to 5 s.", "HSE06+SOC single point with band energies, 2 runs (7 atoms, 32 k-points, light settings): 80 s (bands at 18 k-points) and 2.2 min (bands at 23 k-points) on 16 vCPUs (AMD EPYC).", "BoltzTraP2, band interpolation and Boltzmann transport (7 atoms, 8 bands, 209 irreducible k-points): 4 s on 4 vCPUs (Intel Xeon).", "BoltzTraP2, band interpolation and search for valleys (7 atoms, 8 bands, 209 irreducible k-points): 2 s on 4 vCPUs (Intel Xeon).", "Together these used 74 vCPU-minutes."]}}